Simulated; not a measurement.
{"formula": "MgGa2Se2S2", "space_group": "R-3m", "property": "point defect", "of": {"defect": "S on Se's site"}, "method": {"name": "r²SCAN+rVV10 supercell at one k-point, searched from several starting structures in PBEsol, corrected for its size, and set against HSE06's band edges", "program": "VASP 6.6.1, with our DFT code for the band edges and the permittivity, and pydefect 0.10.1 for the correction"}, "notes": ["Charges from +2 to −2 were calculated, in a supercell of 49 atoms whose images lie 10.1 Å apart. There, at one mean-value k-point, away from Γ, VASP relaxed 15 defect structures with PBEsol, and then, with r²SCAN+rVV10, the best at each charge that the defect held. A relaxation stops, often at its first step in the second functional, once it is predicted to gain under 4 meV more in the first or 8 meV in the second, and that gain is counted. One that runs out of steps may have up to 50 meV left. The size correction (after Kumagai and Oba) uses a static permittivity of 6.6 to 10.4 by axis.", "An electron that might trap itself beside it wasn't sought. Only the nearest neighbours are listed, so longer bonds may be left out.", "The remaining notes are on the crystal's structure and ground state.", "The gap in r²SCAN+rVV10 is typically 20 to 30% too narrow, by our tests."], "caution": "Some of these results are doubtful; see the notes after them.", "structure": {"cell": {"a": 3.806, "c": 37.604}, "sites": [["Mg", "3a", 0, 0, 0], ["Ga", "6c", 0, 0, 0.2401], ["Se", "6c", 0, 0, 0.1227], ["S", "6c", 0, 0, 0.2982]], "relaxed_in": "r²SCAN+rVV10", "starting_structure": "a calculated one, made by putting other elements into a structure from the Materials Project or the Crystallography Open Database and relaxing it with the learned potential PET-OMat"}, "values": {"host_band_gap_eV": 2.38, "stable_charges": [0], "further_charges_may_be_stable": true, "transition_levels": [], "formation_energy_with_fermi_level_at_valence_band_top_eV": {"0": 0.06}, "formation_energy_with_fermi_level_in_mid_gap_eV": 0.06, "growth_for_these_energies": {"favours_the_defect": "most", "chemical_potentials_from_elements_at_0_K_eV": {"S": -0.17, "Se": 0.0}, "in_equilibrium_with": ["solid MgGa₂S₄ from the Materials Project"]}, "opposite_growth": {"chemical_potentials_from_elements_at_0_K_eV": {"S": -0.41, "Se": 0.0}, "in_equilibrium_with": ["solid Ga₂Se₃ from the Materials Project", "solid MgS from the Materials Project"], "adds_to_formation_energy_eV": 0.24}}, "ground_state": {"method": "r²SCAN+rVV10", "program": "our DFT code", "energy_above_hull_meV_per_atom": 0, "magnetic_order": "none"}, "notes_on_the_results": {"notes": ["Aligned by the mean electrostatic potential, HSE06's valence-band top lies 0.36 eV below r²SCAN+rVV10's, and its conduction-band bottom 0.21 eV above r²SCAN+rVV10's, whose gap is 1.81 eV with the supercell's settings. Unless it is said below, a deep level stays put while those edges move, so its depth changes by that edge's shift.", "At a charge of 0, it has 3 Ga at 2.36 Å, where Se had 3 Ga at 2.46 Å. At a charge of +2, it has 3 Ga at 2.30 to 2.41 Å, where Se had 3 Ga at 2.46 Å, and 2 S atoms have moved 0.9 Å off their sites, and two S have formed a bond of 2.12 Å.", "At a charge of +2, but for the move of the valence-band top to HSE06's, holes are bound hardly more deeply than in the perfect crystal, if at all, and may lie on the host. So that charge isn't counted. Whether a charge more positive than 0 is stable isn't known, since that turns on an energy that this method can't give.", "These numbers aren't settled, and are only for information. With the Fermi level at the valence-band top, the formation energy came out at −0.18 eV at a charge of +2. Counted from the valence-band top, the runs put the level (+2/0) at 0.12 eV."], "on_the_method": {"known_error": "This sort of defect wasn't checked systematically, but donors' levels deeper than 0.1 eV were 0.4 eV from measured ones on average, and anion vacancies' 0.6 eV; formation energies were 0.5 eV off for Schottky and Frenkel pairs, nearly all in halides, and a like calculation of neutral oxygen vacancies was 0.8 eV off."}}, "run_times": {"this_property": ["Our DFT code, r²SCAN single point, 2 runs (7 atoms): 6 s (100 k-points) and 8 s (256 k-points) on 4 vCPUs (AMD EPYC).", "Our DFT code, r²SCAN single point with band energies, 2 runs (7 atoms, 100 k-points): 6 s (bands at 3 k-points) and 10 s (bands at 59 k-points) on 4 vCPUs (AMD EPYC).", "Our DFT code, HSE06 single point with band energies (7 atoms, 100 k-points, bands at 2 k-points): 6.7 min on 16 vCPUs (AMD EPYC).", "Our DFT code, r²SCAN single point with band energies (7 atoms, 128 k-points, bands at 4 k-points): 10 s on 4 vCPUs (Intel Xeon).", "Our DFT code, r²SCAN DFPT Γ-point phonons, permittivity and Born charges with their ground state (7 atoms, 98 k-points, further k-points of its own for the field's response): 14 s on 16 vCPUs (AMD EPYC).", "pydefect, finite-size charge corrections, 13 runs: 2 to 3 s each on 4 vCPUs (AMD EPYC), summing to 31 s.", "Its runs, timed or not, include those on the perfect crystal, and any on an element, but not those behind its hull of competing phases."]}}